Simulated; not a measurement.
{"formula": "BaGdAgSe2S", "space_group": "Cmcm", "property": "Bader charges", "method": {"name": "r²SCAN+rVV10, with Bader's analysis of the density", "program": "our DFT code", "known_error": "In our tests on over 100 crystals, our DFT code's and VASP's mean charges of an element differed by 0.01 e in the median, and by about 0.3 e at most, in perchlorates, where our DFT code's match a calculation with all the electrons."}, "notes": ["A Bader charge is not an oxidation state: in a salt it's usually smaller, and in an alloy it also counts how the atoms share the space.", "Our own script averages the atoms' charges, and gives any maximum of the density on a bond between two like atoms of a non-metal or metalloid to those atoms.", "The remaining notes are on the crystal's structure and ground state.", "The gap in r²SCAN+rVV10 is typically 20 to 30% too narrow, by our tests.", "r²SCAN+rVV10 can choose the wrong magnetic order, or give one to a crystal that really has none."], "values": {"mean_charges_e": {"Ag": 0.18, "Ba": 1.47, "Gd": 1.87, "Se": -1.17, "S": -1.18}, "mean_basin_volumes_Å3": {"Ag": 19.7, "Ba": 26.5, "Gd": 17.0, "Se": 33.0, "S": 26.1}}, "structure": {"cell": {"a": 4.24, "b": 13.964, "c": 10.488}, "sites": [["Ag", "4c", 0, 0.4722, 0.25], ["Ba", "4c", 0, 0.741, 0.25], ["Gd", "4a", 0, 0, 0], ["Se", "8f", 0, 0.3603, 0.0507], ["S", "4c", 0, 0.0738, 0.25]], "relaxed_in": "r²SCAN+rVV10", "starting_structure": "a calculated one from the Open Quantum Materials Database"}, "ground_state": {"method": "r²SCAN+rVV10", "program": "our DFT code", "energy_above_hull_meV_per_atom": 0, "magnetic_order": "antiferromagnetic"}, "run_times": {"this_property": ["Our DFT code, r²SCAN+rVV10 single point with Bader charges (24 atoms, 72 k-points, spin-polarised): 2.2 min on 16 vCPUs (Intel Xeon)."]}}